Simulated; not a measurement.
{"formula": "Sr2LaMoO6", "space_group": "C2/m", "property": "lattice thermal conductivity", "of": {"temperature_K": 300}, "method": {"name": "harmonic phonons by finite displacements in r²SCAN+U", "program": "Our DFT code for the forces and phonopy 4.13 for the interpolation, with our own scripts for the force constants and sums", "known_error": "In our tests of r²SCAN, 11 of 136 crystals with a measured structure had an imaginary mode, and in 7 crystals whose lowest mode was at 20i to 73i cm⁻¹, VASP's lay within 9 cm⁻¹ of it."}, "notes": ["Its magnetic state has less symmetry than its space group, as has any distortion that comes with it, which can split modes, and where it makes two kinds of one named point, the softer is listed.", "Wavevectors q are in the reciprocal axes of the conventional cell.", "The remaining notes are on the crystal's structure and ground state.", "The gap in r²SCAN+U may be too narrow, but a U on Mo or W can also open a gap in a crystal that is really a metal.", "r²SCAN+U can choose the wrong magnetic order, or give one to a crystal that really has none.", "A U can give moments to a compound with one d electron that really has none, as it does the metal SrVO₃, and VO₂, whose ions really pair."], "caution": "Some of these results are doubtful; see the notes after them.", "values": {"conductivity_W_per_m_K": null}, "structure": {"cell": {"a": 10.136, "b": 5.989, "c": 6.01, "beta": 124.53}, "sites": [["Sr", "4i", 0.2452, 0, 0.7202], ["La", "2a", 0, 0, 0], ["Mo", "2d", 0, 0.5, 0.5], ["O", "4i", 0.285, 0, 0.1799], ["O", "8j", 0.0621, 0.2646, 0.3349]], "relaxed_in": "r²SCAN+U (U = 2.7 eV on Mo)", "starting_structure": "a calculated one from the Alexandria database"}, "ground_state": {"method": "r²SCAN+U", "program": "our DFT code", "energy_above_hull_meV_per_atom": 56, "magnetic_order": "antiferromagnetic"}, "notes_on_the_results": {"notes": ["No conductivity was calculated, since the Boltzmann equation needs every phonon to be real.", "There are imaginary modes at 4 of the 8 wavevectors that were calculated. The lowest calculated mode is 69i cm⁻¹ at the zone-boundary point q = (1, 0, 0). It has 57% of its kinetic energy on Sr and 43% on O, and moves the atoms mostly along b. O moves furthest. So the crystal would distort at 0 K, unless zero-point motion prevents it. Heat can make such a structure stable, which harmonic phonons can't show.", "The remaining notes are on the crystal's structure and ground state.", "Another structure of this formula, one built by analogy with a form of Sr₂GdMoO₆, in space group P2_1/c, lies 9 meV per atom below the crystal."]}, "run_times": {"this_property": ["Our DFT code, r²SCAN+U single point, 151 runs (spin-polarised): from 24 s (20 atoms, 96 k-points) to 83 s (40 atoms, 48 k-points) on 16 vCPUs (AMD EPYC), summing to 2.2 h.", "Our DFT code, PBEsol+U single point, 4 runs (20 atoms, spin-polarised): from 13 s (24 k-points, light settings) to 24 s (36 k-points) on 4 vCPUs (AMD EPYC), summing to 70 s.", "Our DFT code, PBEsol+U single point (20 atoms, 140 k-points, spin-polarised): 23 s on 16 vCPUs (AMD EPYC).", "Our DFT code, PBEsol+U search for the lowest filling of the orbitals, 2 runs (20 atoms, 8 k-points, spin-polarised, light settings): 14 to 64 s each on 4 vCPUs (AMD EPYC).", "Our DFT code, PBEsol+U relaxation (20 atoms, 36 k-points, spin-polarised, 8 steps): 22 s on 16 vCPUs (AMD EPYC).", "Our DFT code, PBEsol+U single point with band energies, 2 runs (20 atoms, 140 k-points, spin-polarised): 25 s (bands at 51 k-points) and 34 s (bands at 131 k-points) on 16 vCPUs (AMD EPYC).", "Our DFT code, PBEsol+U DFPT permittivity and Born charges with their ground state (20 atoms, 84 k-points, further k-points of its own for the field's response, spin-polarised): 79 s on 16 vCPUs (AMD EPYC).", "phonopy, phonon spectrum and thermal properties from given force constants (10 atoms): 5 s on 4 vCPUs (AMD EPYC).", "phonopy, phonon density of states from given force constants (10 atoms): 3 s on 4 vCPUs (AMD EPYC).", "Together these used 37 vCPU-hours."]}}